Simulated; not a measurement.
{"series": "C on B in BP", "what_changes": "the dopant's concentration, and with it the shape of its ordered array", "about": "These values are gathered from the members' own records, and the series may have further members that aren't given here. A pair of members is compared in the methods that have both. The methods disagree on it if two put it in opposite orders, each by more than any stated margin, and it's otherwise too close to tell if one is within that margin. Signs are counted likewise. A percentage is null where the mean size is within the margin. Agreement between methods doesn't show that they're right.", "quantities": [{"quantity": "free electrons for each dopant, with holes negative", "methods_and_checks": ["Plane-wave PAW calculations in VASP 6.6.1 (our patched build) of ordered supercells with the undoped lattice, on r²SCAN's structures (with rVV10 in a layered host), with no spin–orbit coupling. Our own script unfolds their bands onto the host's."], "members": [{"member": "1.56% of the B sites (6.7×10²⁰ cm⁻³)", "note": "In HSE06, r²SCAN, TASK and LAK its effect on the Fermi level is uncertain. In HSE06, r²SCAN, TASK and LAK it mixes so much with the band that its mass is rough.", "HSE06": 1.0, "r²SCAN": 1.0, "TASK": 1.0, "LAK": 1.0}, {"member": "3.12% of the B sites (1.3×10²¹ cm⁻³)", "note": "In HSE06, r²SCAN, TASK and LAK its effect on the Fermi level is uncertain. In HSE06, r²SCAN, TASK and LAK it mixes so much with the band that its mass is rough.", "HSE06": 1.0, "r²SCAN": 1.0, "TASK": 1.0, "LAK": 1.0}, {"member": "6.25% of the B sites (2.7×10²¹ cm⁻³)", "note": "In HSE06, r²SCAN, TASK and LAK its effect on the Fermi level is uncertain.", "HSE06": 1.0, "r²SCAN": 1.0, "TASK": 1.0, "LAK": 1.0}], "agreement": {"margin": 0.15, "all methods": {"on_each_member's_sign": {"agree": 3, "disagree": 0}, "on_each_pair's_order": {"agree": 0, "disagree": 0, "too_close_to_tell": 3}}, "r²SCAN against HSE06": {"on_each_member's_sign": {"agree": 3, "disagree": 0}, "on_each_pair's_order": {"agree": 0, "disagree": 0, "too_close_to_tell": 3}, "mean_difference": 0.0, "mean_absolute_difference_as_percent_of_the_mean_size": 0.0, "mean_absolute_difference_in_changes_between_members_as_percent_of_their_mean_size": null}, "TASK against HSE06": {"on_each_member's_sign": {"agree": 3, "disagree": 0}, "on_each_pair's_order": {"agree": 0, "disagree": 0, "too_close_to_tell": 3}, "mean_difference": 0.0, "mean_absolute_difference_as_percent_of_the_mean_size": 0.0, "mean_absolute_difference_in_changes_between_members_as_percent_of_their_mean_size": null}, "LAK against HSE06": {"on_each_member's_sign": {"agree": 3, "disagree": 0}, "on_each_pair's_order": {"agree": 0, "disagree": 0, "too_close_to_tell": 3}, "mean_difference": 0.0, "mean_absolute_difference_as_percent_of_the_mean_size": 0.0, "mean_absolute_difference_in_changes_between_members_as_percent_of_their_mean_size": null}}}, {"quantity": "the change in the gap between the host's band edges, at the undoped lattice, in eV", "methods_and_checks": ["Plane-wave PAW calculations in VASP 6.6.1 (our patched build) of ordered supercells with the undoped lattice, on r²SCAN's structures (with rVV10 in a layered host), with no spin–orbit coupling. Our own script unfolds their bands onto the host's. None of these functionals has the carriers' dynamical screening, which narrows a real doped crystal's gap, and only the hybrid has part of their exchange. The gap's narrowing by carriers missed our check: for Si in β-Ga₂O₃ and Zn in GaAs, HSE06 gave only about 12% of that inferred from measurements, and the meta-GGAs about 5%. For 11 isovalent dopants in tetrahedral hosts and In₂O₃, HSE06's change of gap, with the lattice free, always had the measured sign, and a median error of 0.02 eV, or 18% (15 to 34% in the meta-GGAs). It missed our check on the differences between one host's dopants. The array's shape matters. For 147 dopants in two shapes of cell, scaled to one concentration, r²SCAN's change of gap differed by a median of 0.012 eV (28% of it), and for one in ten by over 0.04 eV, or more than its own size. The edges are the host's own, at Γ and at 0.82 of the way from Γ to X, and each is the mean of any states that the dopant splits, at one k-point of the cell. Its own states, a split-off one or another valley may lie further into the gap."], "members": [{"member": "1.56% of the B sites (6.7×10²⁰ cm⁻³)", "note": "In HSE06, r²SCAN, TASK and LAK its effect on the Fermi level is uncertain. In HSE06, r²SCAN, TASK and LAK it mixes so much with the band that its mass is rough.", "HSE06": -0.085, "r²SCAN": -0.061, "TASK": -0.074, "LAK": -0.072}, {"member": "3.12% of the B sites (1.3×10²¹ cm⁻³)", "note": "In HSE06, r²SCAN, TASK and LAK its effect on the Fermi level is uncertain. In HSE06, r²SCAN, TASK and LAK it mixes so much with the band that its mass is rough.", "HSE06": -0.068, "r²SCAN": -0.045, "TASK": -0.056, "LAK": -0.052}, {"member": "6.25% of the B sites (2.7×10²¹ cm⁻³)", "note": "In HSE06, r²SCAN, TASK and LAK its effect on the Fermi level is uncertain.", "HSE06": -0.127, "r²SCAN": -0.071, "TASK": -0.099, "LAK": -0.086}], "agreement": {"margin": 0.01, "all methods": {"on_each_member's_sign": {"agree": 3, "disagree": 0}, "on_each_pair's_order": {"agree": 2, "disagree": 0, "too_close_to_tell": 1}}, "r²SCAN against HSE06": {"on_each_member's_sign": {"agree": 3, "disagree": 0}, "on_each_pair's_order": {"agree": 2, "disagree": 0, "too_close_to_tell": 1}, "mean_difference": 0.0343, "mean_absolute_difference_as_percent_of_the_mean_size": 36.8, "mean_absolute_difference_in_changes_between_members_as_percent_of_their_mean_size": 55.9}, "TASK against HSE06": {"on_each_member's_sign": {"agree": 3, "disagree": 0}, "on_each_pair's_order": {"agree": 3, "disagree": 0}, "mean_difference": 0.017, "mean_absolute_difference_as_percent_of_the_mean_size": 18.2, "mean_absolute_difference_in_changes_between_members_as_percent_of_their_mean_size": 28.8}, "LAK against HSE06": {"on_each_member's_sign": {"agree": 3, "disagree": 0}, "on_each_pair's_order": {"agree": 3, "disagree": 0}, "mean_difference": 0.0233, "mean_absolute_difference_as_percent_of_the_mean_size": 25.0, "mean_absolute_difference_in_changes_between_members_as_percent_of_their_mean_size": 47.5}}}, {"quantity": "the change in the gap once the lattice is free, in eV", "methods_and_checks": ["Plane-wave PAW calculations in VASP 6.6.1 (our patched build) of ordered supercells with the undoped lattice, on r²SCAN's structures (with rVV10 in a layered host), with no spin–orbit coupling. Our own script unfolds their bands onto the host's. None of these functionals has the carriers' dynamical screening, which narrows a real doped crystal's gap, and only the hybrid has part of their exchange. The gap's narrowing by carriers missed our check: for Si in β-Ga₂O₃ and Zn in GaAs, HSE06 gave only about 12% of that inferred from measurements, and the meta-GGAs about 5%. For 11 isovalent dopants in tetrahedral hosts and In₂O₃, HSE06's change of gap, with the lattice free, always had the measured sign, and a median error of 0.02 eV, or 18% (15 to 34% in the meta-GGAs). It missed our check on the differences between one host's dopants. The array's shape matters. For 147 dopants in two shapes of cell, scaled to one concentration, r²SCAN's change of gap differed by a median of 0.012 eV (28% of it), and for one in ten by over 0.04 eV, or more than its own size. The edges are the host's own, at Γ and at 0.82 of the way from Γ to X, and each is the mean of any states that the dopant splits, at one k-point of the cell. Its own states, a split-off one or another valley may lie further into the gap. To that is added the undoped host's change of gap, in r²SCAN, under the strain that would free the doped cell."], "members": [{"member": "1.56% of the B sites (6.7×10²⁰ cm⁻³)", "note": "In HSE06, r²SCAN, TASK and LAK its effect on the Fermi level is uncertain. In HSE06, r²SCAN, TASK and LAK it mixes so much with the band that its mass is rough.", "HSE06": -0.089, "r²SCAN": -0.065, "TASK": -0.079, "LAK": -0.076}, {"member": "3.12% of the B sites (1.3×10²¹ cm⁻³)", "note": "In HSE06, r²SCAN, TASK and LAK its effect on the Fermi level is uncertain. In HSE06, r²SCAN, TASK and LAK it mixes so much with the band that its mass is rough.", "HSE06": -0.077, "r²SCAN": -0.053, "TASK": -0.065, "LAK": -0.061}, {"member": "6.25% of the B sites (2.7×10²¹ cm⁻³)", "note": "In HSE06, r²SCAN, TASK and LAK its effect on the Fermi level is uncertain.", "HSE06": -0.145, "r²SCAN": -0.088, "TASK": -0.116, "LAK": -0.103}], "agreement": {"margin": 0.01, "all methods": {"on_each_member's_sign": {"agree": 3, "disagree": 0}, "on_each_pair's_order": {"agree": 3, "disagree": 0}}, "r²SCAN against HSE06": {"on_each_member's_sign": {"agree": 3, "disagree": 0}, "on_each_pair's_order": {"agree": 3, "disagree": 0}, "mean_difference": 0.035, "mean_absolute_difference_as_percent_of_the_mean_size": 33.8, "mean_absolute_difference_in_changes_between_members_as_percent_of_their_mean_size": 48.5}, "TASK against HSE06": {"on_each_member's_sign": {"agree": 3, "disagree": 0}, "on_each_pair's_order": {"agree": 3, "disagree": 0}, "mean_difference": 0.017, "mean_absolute_difference_as_percent_of_the_mean_size": 16.4, "mean_absolute_difference_in_changes_between_members_as_percent_of_their_mean_size": 27.9}, "LAK against HSE06": {"on_each_member's_sign": {"agree": 3, "disagree": 0}, "on_each_pair's_order": {"agree": 3, "disagree": 0}, "mean_difference": 0.0237, "mean_absolute_difference_as_percent_of_the_mean_size": 22.8, "mean_absolute_difference_in_changes_between_members_as_percent_of_their_mean_size": 42.6}}}, {"quantity": "the Fermi level's depth into the conduction band, in eV", "methods_and_checks": ["Plane-wave PAW calculations in VASP 6.6.1 (our patched build) of ordered supercells with the undoped lattice, on r²SCAN's structures (with rVV10 in a layered host), with no spin–orbit coupling. Our own script unfolds their bands onto the host's. The rise of the absorption edge, or of the Fermi level over the valence edge, missed our check: for 10 donors in oxides and GaN, HSE06's was always above the measured one, by a median of 0.24 eV, or 82%, and the meta-GGAs' by 0.23 to 0.29 eV. It had the right order in 39 of the 41 pairs of one lab's samples that differ by over 0.05 eV. Between two shapes of cell, for 120 donors and acceptors in r²SCAN, the dopant's effect on the Fermi level differed by a median of 0.006 eV (2% of its depth), and for one in ten by over 0.04 eV (9%). Its effect on the mass differed by under 4% of the mass for nine in ten."], "members": [{"member": "1.56% of the B sites (6.7×10²⁰ cm⁻³)", "note": "In HSE06, r²SCAN, TASK and LAK its effect on the Fermi level is uncertain. In HSE06, r²SCAN, TASK and LAK it mixes so much with the band that its mass is rough.", "HSE06": 0.154, "TASK": 0.151, "LAK": 0.141}, {"member": "3.12% of the B sites (1.3×10²¹ cm⁻³)", "note": "In HSE06, r²SCAN, TASK and LAK its effect on the Fermi level is uncertain. In HSE06, r²SCAN, TASK and LAK it mixes so much with the band that its mass is rough.", "HSE06": 0.223, "TASK": 0.228, "LAK": 0.21}, {"member": "6.25% of the B sites (2.7×10²¹ cm⁻³)", "note": "In HSE06, r²SCAN, TASK and LAK its effect on the Fermi level is uncertain.", "HSE06": 0.472, "TASK": 0.484, "LAK": 0.445}]}, {"quantity": "the electrons' optical mass, in free electron masses", "methods_and_checks": ["Plane-wave PAW calculations in VASP 6.6.1 (our patched build) of ordered supercells with the undoped lattice, on r²SCAN's structures (with rVV10 in a layered host), with no spin–orbit coupling. Our own script unfolds their bands onto the host's. The masses missed our check against measured plasma energies: for 10 pairs of host and dopant, HSE06's median error was 32%, and the meta-GGAs' 19 to 34%. In HSE06, Mo in In₂O₃ got no mass, and counts as a miss. P in Ge was within 1%, Sn in In₂O₃ about 10% too light, C in GaAs 45% too heavy, and Nb in SrTiO₃ 65% too light. Two labs' masses for Al in ZnO themselves differ by a factor of 1.8. Between two shapes of cell, for 120 donors and acceptors in r²SCAN, the dopant's effect on the Fermi level differed by a median of 0.006 eV (2% of its depth), and for one in ten by over 0.04 eV (9%). Its effect on the mass differed by under 4% of the mass for nine in ten."], "members": [{"member": "1.56% of the B sites (6.7×10²⁰ cm⁻³)", "note": "In HSE06, r²SCAN, TASK and LAK its effect on the Fermi level is uncertain. In HSE06, r²SCAN, TASK and LAK it mixes so much with the band that its mass is rough.", "HSE06": 0.362, "r²SCAN": 0.376, "TASK": 0.35, "LAK": 0.378}, {"member": "3.12% of the B sites (1.3×10²¹ cm⁻³)", "note": "In HSE06, r²SCAN, TASK and LAK its effect on the Fermi level is uncertain. In HSE06, r²SCAN, TASK and LAK it mixes so much with the band that its mass is rough.", "HSE06": 0.415, "r²SCAN": 0.431, "TASK": 0.404, "LAK": 0.439}, {"member": "6.25% of the B sites (2.7×10²¹ cm⁻³)", "note": "In HSE06, r²SCAN, TASK and LAK its effect on the Fermi level is uncertain.", "HSE06": 0.433, "r²SCAN": 0.455, "TASK": 0.428, "LAK": 0.466}], "agreement": {"margin": 0.03, "all methods": {"on_each_member's_sign": {"agree": 3, "disagree": 0}, "on_each_pair's_order": {"agree": 2, "disagree": 0, "too_close_to_tell": 1}}, "r²SCAN against HSE06": {"on_each_member's_sign": {"agree": 3, "disagree": 0}, "on_each_pair's_order": {"agree": 2, "disagree": 0, "too_close_to_tell": 1}, "mean_difference": 0.0173, "mean_absolute_difference_as_percent_of_the_mean_size": 4.3, "mean_absolute_difference_in_changes_between_members_as_percent_of_their_mean_size": 11.3}, "TASK against HSE06": {"on_each_member's_sign": {"agree": 3, "disagree": 0}, "on_each_pair's_order": {"agree": 2, "disagree": 0, "too_close_to_tell": 1}, "mean_difference": -0.00933, "mean_absolute_difference_as_percent_of_the_mean_size": 2.3, "mean_absolute_difference_in_changes_between_members_as_percent_of_their_mean_size": 9.9}, "LAK against HSE06": {"on_each_member's_sign": {"agree": 3, "disagree": 0}, "on_each_pair's_order": {"agree": 2, "disagree": 0, "too_close_to_tell": 1}, "mean_difference": 0.0243, "mean_absolute_difference_as_percent_of_the_mean_size": 6.0, "mean_absolute_difference_in_changes_between_members_as_percent_of_their_mean_size": 23.9}}}, {"quantity": "the electrons' optical mass over that of the undoped host's rigid bands with as many, less one, in %", "methods_and_checks": ["Plane-wave PAW calculations in VASP 6.6.1 (our patched build) of ordered supercells with the undoped lattice, on r²SCAN's structures (with rVV10 in a layered host), with no spin–orbit coupling. Our own script unfolds their bands onto the host's. Between two shapes of cell, for 120 donors and acceptors in r²SCAN, the dopant's effect on the Fermi level differed by a median of 0.006 eV (2% of its depth), and for one in ten by over 0.04 eV (9%). Its effect on the mass differed by under 4% of the mass for nine in ten."], "members": [{"member": "1.56% of the B sites (6.7×10²⁰ cm⁻³)", "note": "In HSE06, r²SCAN, TASK and LAK its effect on the Fermi level is uncertain. In HSE06, r²SCAN, TASK and LAK it mixes so much with the band that its mass is rough.", "HSE06": -2.0, "r²SCAN": 0.0, "TASK": 0.0, "LAK": 1.0}, {"member": "3.12% of the B sites (1.3×10²¹ cm⁻³)", "note": "In HSE06, r²SCAN, TASK and LAK its effect on the Fermi level is uncertain. In HSE06, r²SCAN, TASK and LAK it mixes so much with the band that its mass is rough.", "HSE06": 2.0, "r²SCAN": 5.0, "TASK": 5.0, "LAK": 6.0}, {"member": "6.25% of the B sites (2.7×10²¹ cm⁻³)", "note": "In HSE06, r²SCAN, TASK and LAK its effect on the Fermi level is uncertain.", "HSE06": 0.0, "r²SCAN": 3.0, "TASK": 3.0, "LAK": 3.0}], "agreement": {"margin": 8.0, "all methods": {"on_each_member's_sign": {"agree": 0, "disagree": 0, "too_close_to_tell": 3}, "on_each_pair's_order": {"agree": 0, "disagree": 0, "too_close_to_tell": 3}}, "r²SCAN against HSE06": {"on_each_member's_sign": {"agree": 0, "disagree": 0, "too_close_to_tell": 3}, "on_each_pair's_order": {"agree": 0, "disagree": 0, "too_close_to_tell": 3}, "mean_difference": 2.67, "mean_absolute_difference_as_percent_of_the_mean_size": null, "mean_absolute_difference_in_changes_between_members_as_percent_of_their_mean_size": null}, "TASK against HSE06": {"on_each_member's_sign": {"agree": 0, "disagree": 0, "too_close_to_tell": 3}, "on_each_pair's_order": {"agree": 0, "disagree": 0, "too_close_to_tell": 3}, "mean_difference": 2.67, "mean_absolute_difference_as_percent_of_the_mean_size": null, "mean_absolute_difference_in_changes_between_members_as_percent_of_their_mean_size": null}, "LAK against HSE06": {"on_each_member's_sign": {"agree": 0, "disagree": 0, "too_close_to_tell": 3}, "on_each_pair's_order": {"agree": 0, "disagree": 0, "too_close_to_tell": 3}, "mean_difference": 3.33, "mean_absolute_difference_as_percent_of_the_mean_size": null, "mean_absolute_difference_in_changes_between_members_as_percent_of_their_mean_size": null}}}, {"quantity": "the lattice's mean linear strain over the dopants' density, in Å³", "methods_and_checks": ["r²SCAN in VASP 6.6.1 (our patched build): the stress of an ordered supercell, relaxed at the undoped lattice, over the host's stiffness. Against measured lattices, for 17 dopants in Si, Ge, diamond, GaAs, GaSb and two oxides, the median error in the strain over the dopants' density was 0.25 Å³, or 9%, with every sign right, which passed our check. In those oxides, Nb's in SrTiO₃ was 1% too large, and Sn's in In₂O₃ 37% too small. It has no layered host."], "members": [{"member": "1.56% of the B sites (6.7×10²⁰ cm⁻³)", "note": "In HSE06, r²SCAN, TASK and LAK its effect on the Fermi level is uncertain. In HSE06, r²SCAN, TASK and LAK it mixes so much with the band that its mass is rough.", "r²SCAN": -1.59}, {"member": "3.12% of the B sites (1.3×10²¹ cm⁻³)", "note": "In HSE06, r²SCAN, TASK and LAK its effect on the Fermi level is uncertain. In HSE06, r²SCAN, TASK and LAK it mixes so much with the band that its mass is rough.", "r²SCAN": -1.59}, {"member": "6.25% of the B sites (2.7×10²¹ cm⁻³)", "note": "In HSE06, r²SCAN, TASK and LAK its effect on the Fermi level is uncertain.", "r²SCAN": -1.55}]}]}